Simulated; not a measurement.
{"material": "amorphous Hf₀.₅Ti₀.₅O₁.₇₁N₀.₁₉ on GaN", "family": "amorphous insulators on GaN and silicon carbide", "design": {"channel": "GaN", "host": "Hf", "guest": "Ti", "share": 0.5, "nitrogen": 0.1}, "what": "one periodic stack of amorphous Hf₀.₅Ti₀.₅O₁.₇₁N₀.₁₉ and GaN(0001), with two interfaces", "formula": "Ga120Hf19Ti19H18N128O73", "method": "Quenched from the melt with the learned potential PET-MAD, and partly relaxed in r²SCAN with the channel's inner planes held. The barriers use this stack's line-up, HSE06 edges for the channel, and dielectric-dependent PBE0 edges for the vibrating glass. The channel is two mirrored halves, whose backs are capped with hydrogen and face each other across a gap.", "check_against_measurements": {"summary": "Barriers for holes were compared with 18 photoemission values from three groups, mostly of simple oxides on GaN. A change of insulator within one group's values was 0.63 eV off, against 1.03 eV for predicting no change, but among the metal oxides alone it was hardly better than predicting no change. Barriers for electrons failed the same check (1.6 eV off, no better than no change), and oxynitrides, the interface's own dipole and the other properties are unchecked.", "properties": {"barrier for holes": {"bar": "missed, with an error in a change of 0.63 eV, where 0.5 was allowed and predicting no change gives 1.03", "least_change_taken_as_resolved": "0.65 eV"}}, "failed": {"barrier for electrons": "an error in a change of 1.63 eV, against a bar of 0.50 and 1.60 for predicting no change"}}, "known_limit": "Against 12 measured cases on GaN and SiC, ten of this method's conduction edges were within about 0.8 eV, as often high as low. MgO's was about 3 eV too low, and that of an oxide of Al and Ti 1.5 eV too high. So a change in the barrier for electrons between insulators was no better than predicting none.", "caveats": ["By our own rule, a cell is partly crystallised if its cations' strongest Bragg peak is over half a perfect crystal's. Glassy ones have 0.15 to 0.4 of it, and some lie between.", "The hybrid's gaps of these glasses can miss those of real films by about 2 eV either way. Silica's is 9.9 eV against a measured 8.9 (Afanas'ev and Stesmans, 2000), and MgO's barriers on GaN are 2.3 eV for holes and 0.1 for electrons, against a measured 1.2 and 2.8 (Supardan and colleagues, 2019)."], "against_photoemission": "This very pair wasn't compared. In the check's HfO₂ on GaN, the barrier for holes is 0.31 eV above the median of 2 series of measurements (whose values span 1.3 eV). In the check's TiO₂ on GaN, the insulator's conduction edge over the channel's valence edge is 0.53 eV above one group's measured value, and the barrier for holes is 0.34 eV above one group's measured value. Nitrogen moves the valence edge, and this design may miss by another amount.", "quench_ps": 13.8, "partly_crystallised": false, "strongest_bragg_peak_of_the_cations": 0.361, "barriers_ev": {"electrons": 1.095, "holes": 0.057}, "r2scan_gap_at_one_k_point_ev": 2.1, "largest_force_left_ev_angstrom": 0.125, "structure_from_learned_potential": {"lattice_angstrom": [[9.567, 5.524, 0.0], [-9.567, 5.524, 0.0], [0.0, 0.0, 46.18]], "sites_fractional": [["Ga", 0.9936, 0.5003, 0.6056], ["Ga", 0.1655, 0.8357, 0.6006], ["Ga", 0.9934, 0.0003, 0.6093], ["Ga", 0.161, 0.3368, 0.6076], ["Ga", 0.3319, 0.6681, 0.6085], ["Ga", 0.327, 0.1714, 0.6103], ["Ga", 0.4947, 0.5004, 0.6078], ["Ga", 0.6637, 0.8326, 0.6058], ["Ga", 0.5019, 0.0038, 0.61], ["Ga", 0.6643, 0.3385, 0.6077], ["Ga", 0.8265, 0.6686, 0.6072], ["Ga", 0.8325, 0.1717, 0.6052], ["N", 0.1666, 0.6694, 0.5933], ["N", 0.334, 0.0051, 0.5959], ["N", 0.1594, 0.1664, 0.5944], ["N", 0.3285, 0.5011, 0.5937], ["N", 0.496, 0.8353, 0.5941], ["N", 0.4933, 0.3321, 0.5942], ["N", 0.6609, 0.6663, 0.5924], ["N", 0.8314, 0.0006, 0.5931], ["N", 0.6628, 0.171, 0.5938], ["N", 0.8299, 0.505, 0.5929], ["N", 0.9975, 0.8359, 0.5944], ["N", 0.9975, 0.336, 0.5922], ["Ga", 0.1673, 0.6655, 0.5505], ["Ga", 0.3362, 0.0033, 0.5516], ["Ga", 0.1657, 0.1667, 0.5521], ["Ga", 0.3329, 0.4999, 0.5516], ["Ga", 0.4993, 0.8336, 0.5517], ["Ga", 0.499, 0.3332, 0.5519], ["Ga", 0.6654, 0.6662, 0.5508], ["Ga", 0.8336, 1.0, 0.5511], ["Ga", 0.6659, 0.1675, 0.5515], ["Ga", 0.8324, 0.5003, 0.5511], ["Ga", 0.9978, 0.8338, 0.5509], ["Ga", 0.0003, 0.3332, 0.5506], ["N", 0.0, 0.5, 0.5375], ["N", 0.1667, 0.8333, 0.5375], ["N", 0.0, 0.0, 0.5375], ["N", 0.1667, 0.3333, 0.5375], ["N", 0.3333, 0.6667, 0.5375], ["N", 0.3333, 0.1667, 0.5375], ["N", 0.5, 0.5, 0.5375], ["N", 0.6667, 0.8333, 0.5375], ["N", 0.5, 0.0, 0.5375], ["N", 0.6667, 0.3333, 0.5375], ["N", 0.8333, 0.6667, 0.5375], ["N", 0.8333, 0.1667, 0.5375], ["Ga", 0.0, 0.5, 0.4951], ["Ga", 0.1667, 0.8333, 0.4951], ["Ga", 0.0, 0.0, 0.4951], ["Ga", 0.1667, 0.3333, 0.4951], ["Ga", 0.3333, 0.6667, 0.4951], ["Ga", 0.3333, 0.1667, 0.4951], ["Ga", 0.5, 0.5, 0.4951], ["Ga", 0.6667, 0.8333, 0.4951], ["Ga", 0.5, 0.0, 0.4951], ["Ga", 0.6667, 0.3333, 0.4951], ["Ga", 0.8333, 0.6667, 0.4951], ["Ga", 0.8333, 0.1667, 0.4951], ["N", 0.1667, 0.6667, 0.4812], ["N", 0.3333, 1.0, 0.4812], ["N", 0.1667, 0.1667, 0.4812], ["N", 0.3333, 0.5, 0.4812], ["N", 0.5, 0.8333, 0.4812], ["N", 0.5, 0.3333, 0.4812], ["N", 0.6667, 0.6667, 0.4812], ["N", 0.8333, 1.0, 0.4812], ["N", 0.6667, 0.1667, 0.4812], ["N", 0.8333, 0.5, 0.4812], ["N", 0.0, 0.8333, 0.4812], ["N", 1.0, 0.3333, 0.4812], ["Ga", 0.1667, 0.6667, 0.4389], ["Ga", 0.3333, 1.0, 0.4389], ["Ga", 0.1667, 0.1667, 0.4389], ["Ga", 0.3333, 0.5, 0.4389], ["Ga", 0.5, 0.8333, 0.4389], ["Ga", 0.5, 0.3333, 0.4389], ["Ga", 0.6667, 0.6667, 0.4389], ["Ga", 0.8333, 1.0, 0.4389], ["Ga", 0.6667, 0.1667, 0.4389], ["Ga", 0.8333, 0.5, 0.4389], ["Ga", 0.0, 0.8333, 0.4389], ["Ga", 1.0, 0.3333, 0.4389], ["N", 0.0, 0.5, 0.425], ["N", 0.1667, 0.8333, 0.425], ["N", 0.0, 0.0, 0.425], ["N", 0.1667, 0.3333, 0.425], ["N", 0.3333, 0.6667, 0.425], ["N", 0.3333, 0.1667, 0.425], ["N", 0.5, 0.5, 0.425], ["N", 0.6667, 0.8333, 0.425], ["N", 0.5, 0.0, 0.425], ["N", 0.6667, 0.3333, 0.425], ["N", 0.8333, 0.6667, 0.425], ["N", 0.8333, 0.1667, 0.425], ["Ga", 0.0, 0.5, 0.3826], ["Ga", 0.1667, 0.8333, 0.3826], ["Ga", 0.0, 0.0, 0.3826], ["Ga", 0.1667, 0.3333, 0.3826], ["Ga", 0.3333, 0.6667, 0.3826], ["Ga", 0.3333, 0.1667, 0.3826], ["Ga", 0.5, 0.5, 0.3826], ["Ga", 0.6667, 0.8333, 0.3826], ["Ga", 0.5, 0.0, 0.3826], ["Ga", 0.6667, 0.3333, 0.3826], ["Ga", 0.8333, 0.6667, 0.3826], ["Ga", 0.8333, 0.1667, 0.3826], ["N", 0.1667, 0.6667, 0.3687], ["N", 0.3333, 1.0, 0.3687], ["N", 0.1667, 0.1667, 0.3687], ["N", 0.3333, 0.5, 0.3687], ["N", 0.5, 0.8333, 0.3687], ["N", 0.5, 0.3333, 0.3687], ["N", 0.6667, 0.6667, 0.3687], ["N", 0.8333, 1.0, 0.3687], ["N", 0.6667, 0.1667, 0.3687], ["N", 0.8333, 0.5, 0.3687], ["N", 0.0, 0.8333, 0.3687], ["N", 1.0, 0.3333, 0.3687], ["H", 0.3333, 1.0, 0.3467], ["H", 0.1667, 0.1667, 0.3467], ["H", 0.3333, 0.5, 0.3467], ["H", 0.5, 0.8333, 0.3467], ["H", 0.6667, 0.6667, 0.3467], ["H", 0.6667, 0.1667, 0.3467], ["H", 0.8333, 0.5, 0.3467], ["H", 0.0, 0.8333, 0.3467], ["H", 1.0, 0.3333, 0.3467], ["Ga", 0.0053, 0.5061, 0.9974], ["Ga", 0.1701, 0.8356, 0.0004], ["Ga", 0.001, 0.0006, 0.0006], ["Ga", 0.1686, 0.3359, 0.0017], ["Ga", 0.338, 0.6706, 0.0008], ["Ga", 0.3381, 0.1689, 0.0031], ["Ga", 0.5067, 0.5062, 0.0011], ["Ga", 0.6689, 0.8371, 0.9985], ["Ga", 0.5027, 0.0, 0.0037], ["Ga", 0.6684, 0.332, 0.001], ["Ga", 0.8361, 0.67, 0.9999], ["Ga", 0.8373, 0.1694, 0.9997], ["N", 0.1688, 0.6676, 0.0137], ["N", 0.3343, 0.0005, 0.0154], ["N", 0.169, 0.1684, 0.0142], ["N", 0.3364, 0.5019, 0.0143], ["N", 0.5039, 0.8338, 0.0151], ["N", 0.5043, 0.3379, 0.0145], ["N", 0.671, 0.6729, 0.0145], ["N", 0.8355, 0.0026, 0.0139], ["N", 0.6719, 0.1676, 0.0149], ["N", 0.8368, 0.5009, 0.0124], ["N", 0.0034, 0.8358, 0.0139], ["N", 0.002, 0.3387, 0.0132], ["Ga", 0.1666, 0.6662, 0.056], ["Ga", 0.3328, 0.9992, 0.0571], ["Ga", 0.1664, 0.1666, 0.0566], ["Ga", 0.3341, 0.5005, 0.0564], ["Ga", 0.501, 0.8327, 0.0567], ["Ga", 0.501, 0.3346, 0.0567], ["Ga", 0.6676, 0.6682, 0.0562], ["Ga", 0.833, 1.0, 0.056], ["Ga", 0.6681, 0.167, 0.0568], ["Ga", 0.8346, 0.5005, 0.0555], ["Ga", 0.0004, 0.8336, 0.0561], ["Ga", 0.9998, 0.3344, 0.0558], ["N", 0.0, 0.5, 0.0701], ["N", 0.1667, 0.8333, 0.0701], ["N", 0.0, 0.0, 0.0701], ["N", 0.1667, 0.3333, 0.0701], ["N", 0.3333, 0.6667, 0.0701], ["N", 0.3333, 0.1667, 0.0701], ["N", 0.5, 0.5, 0.0701], ["N", 0.6667, 0.8333, 0.0701], ["N", 0.5, 0.0, 0.0701], ["N", 0.6667, 0.3333, 0.0701], ["N", 0.8333, 0.6667, 0.0701], ["N", 0.8333, 0.1667, 0.0701], ["Ga", 0.0, 0.5, 0.1125], ["Ga", 0.1667, 0.8333, 0.1125], ["Ga", 0.0, 0.0, 0.1125], ["Ga", 0.1667, 0.3333, 0.1125], ["Ga", 0.3333, 0.6667, 0.1125], ["Ga", 0.3333, 0.1667, 0.1125], ["Ga", 0.5, 0.5, 0.1125], ["Ga", 0.6667, 0.8333, 0.1125], ["Ga", 0.5, 0.0, 0.1125], ["Ga", 0.6667, 0.3333, 0.1125], ["Ga", 0.8333, 0.6667, 0.1125], ["Ga", 0.8333, 0.1667, 0.1125], ["N", 0.1667, 0.6667, 0.1263], ["N", 0.3333, 1.0, 0.1263], ["N", 0.1667, 0.1667, 0.1263], ["N", 0.3333, 0.5, 0.1263], ["N", 0.5, 0.8333, 0.1263], ["N", 0.5, 0.3333, 0.1263], ["N", 0.6667, 0.6667, 0.1263], ["N", 0.8333, 1.0, 0.1263], ["N", 0.6667, 0.1667, 0.1263], ["N", 0.8333, 0.5, 0.1263], ["N", 0.0, 0.8333, 0.1263], ["N", 1.0, 0.3333, 0.1263], ["Ga", 0.1667, 0.6667, 0.1687], ["Ga", 0.3333, 1.0, 0.1687], ["Ga", 0.1667, 0.1667, 0.1687], ["Ga", 0.3333, 0.5, 0.1687], ["Ga", 0.5, 0.8333, 0.1687], ["Ga", 0.5, 0.3333, 0.1687], ["Ga", 0.6667, 0.6667, 0.1687], ["Ga", 0.8333, 1.0, 0.1687], ["Ga", 0.6667, 0.1667, 0.1687], ["Ga", 0.8333, 0.5, 0.1687], ["Ga", 0.0, 0.8333, 0.1687], ["Ga", 1.0, 0.3333, 0.1687], ["N", 0.0, 0.5, 0.1826], ["N", 0.1667, 0.8333, 0.1826], ["N", 0.0, 0.0, 0.1826], ["N", 0.1667, 0.3333, 0.1826], ["N", 0.3333, 0.6667, 0.1826], ["N", 0.3333, 0.1667, 0.1826], ["N", 0.5, 0.5, 0.1826], ["N", 0.6667, 0.8333, 0.1826], ["N", 0.5, 0.0, 0.1826], ["N", 0.6667, 0.3333, 0.1826], ["N", 0.8333, 0.6667, 0.1826], ["N", 0.8333, 0.1667, 0.1826], ["Ga", 0.0, 0.5, 0.225], ["Ga", 0.1667, 0.8333, 0.225], ["Ga", 0.0, 0.0, 0.225], ["Ga", 0.1667, 0.3333, 0.225], ["Ga", 0.3333, 0.6667, 0.225], ["Ga", 0.3333, 0.1667, 0.225], ["Ga", 0.5, 0.5, 0.225], ["Ga", 0.6667, 0.8333, 0.225], ["Ga", 0.5, 0.0, 0.225], ["Ga", 0.6667, 0.3333, 0.225], ["Ga", 0.8333, 0.6667, 0.225], ["Ga", 0.8333, 0.1667, 0.225], ["N", 0.1667, 0.6667, 0.2388], ["N", 0.3333, 1.0, 0.2388], ["N", 0.1667, 0.1667, 0.2388], ["N", 0.3333, 0.5, 0.2388], ["N", 0.5, 0.8333, 0.2388], ["N", 0.5, 0.3333, 0.2388], ["N", 0.6667, 0.6667, 0.2388], ["N", 0.8333, 1.0, 0.2388], ["N", 0.6667, 0.1667, 0.2388], ["N", 0.8333, 0.5, 0.2388], ["N", 0.0, 0.8333, 0.2388], ["N", 1.0, 0.3333, 0.2388], ["H", 0.3333, 1.0, 0.2609], ["H", 0.1667, 0.1667, 0.2609], ["H", 0.3333, 0.5, 0.2609], ["H", 0.5, 0.8333, 0.2609], ["H", 0.6667, 0.6667, 0.2609], ["H", 0.6667, 0.1667, 0.2609], ["H", 0.8333, 0.5, 0.2609], ["H", 0.0, 0.8333, 0.2609], ["H", 1.0, 0.3333, 0.2609], ["O", 0.4167, 0.9654, 0.7525], ["O", 0.9868, 0.9967, 0.6509], ["O", 0.6474, 0.5448, 0.9041], ["Hf", 0.8306, 0.7773, 0.8111], ["O", 0.2915, 0.7896, 0.7981], ["Ti", 0.2022, 0.368, 0.7222], ["O", 0.5704, 0.2604, 0.9076], ["O", 0.7943, 0.0334, 0.8458], ["Hf", 0.9983, 0.3457, 0.9307], ["O", 0.9001, 0.7524, 0.7687], ["O", 0.1857, 0.0162, 0.9125], ["O", 0.8319, 0.2836, 0.905], ["Hf", 0.6882, 0.678, 0.9363], ["O", 0.8626, 0.1797, 0.9592], ["Hf", 0.8283, 0.8245, 0.6794], ["O", 0.9751, 0.8583, 0.7139], ["Hf", 0.7483, 0.1544, 0.8195], ["O", 0.0307, 0.1816, 0.9143], ["Ti", 0.5096, 0.378, 0.8949], ["O", 0.0254, 0.7298, 0.9058], ["Ti", 0.3049, 0.7799, 0.7605], ["O", 0.1602, 0.8679, 0.8519], ["N", 0.674, 0.8545, 0.9572], ["O", 0.6692, 0.8485, 0.6462], ["O", 0.2882, 0.1682, 0.6493], ["O", 0.3556, 0.6758, 0.9611], ["O", 0.3884, 0.1299, 0.8094], ["Hf", 0.1345, 0.7149, 0.8267], ["O", 0.1786, 0.0508, 0.7581], ["O", 0.3422, 0.1555, 0.9625], ["N", 0.6474, 0.6714, 0.8403], ["O", 0.8056, 0.6933, 0.646], ["O", 0.5998, 0.5917, 0.7532], ["O", 0.8641, 0.5191, 0.743], ["Ti", 0.9953, 0.9341, 0.7543], ["Hf", 0.7027, 0.8479, 0.8682], ["Hf", 0.0138, 0.1127, 0.8316], ["O", 0.5497, 0.4083, 0.6994], ["O", 0.6442, 0.1906, 0.853], ["O", 0.9802, 0.9742, 0.7986], ["Hf", 0.1321, 0.5191, 0.6732], ["O", 0.0063, 0.0213, 0.9605], ["Ti", 0.5791, 0.1339, 0.7624], ["O", 0.5047, 0.254, 0.7544], ["O", 0.6771, 0.2706, 0.798], ["O", 0.0041, 0.5023, 0.644], ["Ti", 0.4863, 0.512, 0.8327], ["Ti", 0.141, 0.1738, 0.6645], ["O", 0.5162, 0.5287, 0.961], ["Hf", 0.3163, 0.2174, 0.7792], ["O", 0.3514, 0.4794, 0.8628], ["Ti", 0.434, 0.5844, 0.7652], ["O", 0.1897, 0.2551, 0.8052], ["N", 0.3518, 0.3848, 0.7492], ["Hf", 0.4959, 0.8549, 0.933], ["Hf", 0.8426, 0.01, 0.9349], ["O", 0.4777, 0.766, 0.7505], ["N", 0.7158, 0.1324, 0.7406], ["Hf", 0.3291, 0.6466, 0.8788], ["Ti", 0.6567, 0.5056, 0.6673], ["O", 0.0573, 0.2919, 0.7528], ["Hf", 0.6697, 0.9231, 0.76], ["Ti", 0.9693, 0.6746, 0.7151], ["O", 0.6325, 0.2769, 0.9628], ["Ti", 0.4667, 0.6293, 0.6709], ["O", 0.8769, 0.0038, 0.747], ["Ti", 0.1801, 0.3147, 0.8802], ["N", 0.1224, 0.1984, 0.7041], ["O", 0.3273, 0.6552, 0.649], ["O", 0.5086, 0.3986, 0.803], ["O", 0.5105, 0.3622, 0.8553], ["O", 0.6281, 0.7109, 0.6929], ["O", 0.5292, 0.0044, 0.6497], ["O", 0.8238, 0.1601, 0.6447], ["O", 0.8215, 0.848, 0.9065], ["O", 0.8237, 0.6713, 0.9609], ["O", 0.8149, 0.6214, 0.6938], ["Hf", 0.3409, 0.5014, 0.9378], ["O", 0.1757, 0.3419, 0.9612], ["O", 0.1641, 0.8176, 0.9608], ["O", 0.3111, 0.5195, 0.6961], ["O", 0.0596, 0.3007, 0.8545], ["O", 0.2476, 0.5568, 0.757], ["O", 0.617, 0.0148, 0.7918], ["O", 0.4878, 0.9899, 0.964], ["O", 0.2971, 0.7588, 0.9122], ["O", 0.7949, 0.005, 0.6937], ["O", 0.1747, 0.6106, 0.8537], ["O", 0.9389, 0.231, 0.8051], ["Ti", 0.5414, 0.2714, 0.823], ["O", 0.4998, 0.0268, 0.9131], ["Hf", 0.1316, 0.4013, 0.789], ["Ti", 0.6897, 0.0132, 0.6616], ["N", 0.3394, 0.3321, 0.9138], ["O", 0.0228, 0.3697, 0.703], ["O", 0.6954, 0.9945, 0.9044], ["O", 0.0242, 0.5155, 0.9555], ["O", 0.1442, 0.3303, 0.648], ["Ti", 0.4919, 0.1467, 0.9434], ["Hf", 0.1878, 0.1554, 0.9368], ["Hf", 0.0575, 0.9017, 0.8813], ["O", 0.5059, 0.8058, 0.8645], ["O", 0.491, 0.675, 0.9141], ["O", 0.9082, 0.8874, 0.8507], ["O", 0.0459, 0.5261, 0.7959], ["N", 0.1809, 0.4667, 0.9076], ["N", 0.5057, 0.5203, 0.6484], ["Hf", 0.9049, 0.1749, 0.7211], ["O", 0.6972, 0.8175, 0.7895], ["O", 0.0958, 0.6581, 0.6947], ["Ti", 0.6622, 0.1564, 0.892], ["O", 0.1367, 0.1253, 0.8656], ["Ti", 0.1247, 0.7005, 0.932], ["Ti", 0.537, 0.4214, 0.7371], ["Ti", 0.9588, 0.6089, 0.7739], ["O", 0.114, 0.7307, 0.7517], ["O", 0.3736, 0.5426, 0.803], ["O", 0.9325, 0.6609, 0.815], ["O", 0.6727, 0.3817, 0.6464]]}, "structure_after_r2scan": {"lattice_angstrom": [[9.567, 5.524, 0.0], [-9.567, 5.524, 0.0], [0.0, 0.0, 46.18]], "sites_fractional": [["Ga", 0.994, 0.4984, 0.6059], ["Ga", 0.1656, 0.8341, 0.6012], ["Ga", 0.9936, 0.9984, 0.6092], ["Ga", 0.1609, 0.3342, 0.6076], ["Ga", 0.3322, 0.666, 0.6087], ["Ga", 0.3282, 0.1696, 0.6099], ["Ga", 0.4948, 0.4986, 0.6077], ["Ga", 0.6641, 0.8313, 0.606], ["Ga", 0.5021, 0.0016, 0.6098], ["Ga", 0.6646, 0.337, 0.6076], ["Ga", 0.8263, 0.6669, 0.6073], ["Ga", 0.8321, 0.1692, 0.6054], ["N", 0.167, 0.6679, 0.5935], ["N", 0.3343, 0.0031, 0.5956], ["N", 0.1599, 0.1647, 0.5942], ["N", 0.3283, 0.4992, 0.5936], ["N", 0.4962, 0.8332, 0.594], ["N", 0.4941, 0.331, 0.594], ["N", 0.6612, 0.6653, 0.5923], ["N", 0.8315, 0.9991, 0.593], ["N", 0.6631, 0.1695, 0.5937], ["N", 0.8308, 0.5039, 0.593], ["N", 0.9979, 0.8342, 0.5942], ["N", 0.9972, 0.3339, 0.5922], ["Ga", 0.1674, 0.6654, 0.5508], ["Ga", 0.3361, 0.003, 0.5517], ["Ga", 0.1657, 0.1666, 0.5521], ["Ga", 0.3329, 0.4998, 0.5517], ["Ga", 0.4993, 0.8333, 0.5519], ["Ga", 0.4992, 0.3333, 0.5519], ["Ga", 0.6654, 0.6662, 0.551], ["Ga", 0.8335, 0.9998, 0.5512], ["Ga", 0.666, 0.1674, 0.5517], ["Ga", 0.8325, 0.5003, 0.5513], ["Ga", 0.9979, 0.8337, 0.551], ["Ga", 0.0002, 0.333, 0.5508], ["N", 0.0, 0.5, 0.5375], ["N", 0.1667, 0.8333, 0.5375], ["N", 0.0, 0.0, 0.5375], ["N", 0.1667, 0.3333, 0.5375], ["N", 0.3333, 0.6667, 0.5375], ["N", 0.3333, 0.1667, 0.5375], ["N", 0.5, 0.5, 0.5375], ["N", 0.6667, 0.8333, 0.5375], ["N", 0.5, 0.0, 0.5375], ["N", 0.6667, 0.3333, 0.5375], ["N", 0.8333, 0.6667, 0.5375], ["N", 0.8333, 0.1667, 0.5375], ["Ga", 0.0, 0.5, 0.4951], ["Ga", 0.1667, 0.8333, 0.4951], ["Ga", 0.0, 0.0, 0.4951], ["Ga", 0.1667, 0.3333, 0.4951], ["Ga", 0.3333, 0.6667, 0.4951], ["Ga", 0.3333, 0.1667, 0.4951], ["Ga", 0.5, 0.5, 0.4951], ["Ga", 0.6667, 0.8333, 0.4951], ["Ga", 0.5, 0.0, 0.4951], ["Ga", 0.6667, 0.3333, 0.4951], ["Ga", 0.8333, 0.6667, 0.4951], ["Ga", 0.8333, 0.1667, 0.4951], ["N", 0.1667, 0.6667, 0.4812], ["N", 0.3333, 1.0, 0.4812], ["N", 0.1667, 0.1667, 0.4812], ["N", 0.3333, 0.5, 0.4812], ["N", 0.5, 0.8333, 0.4812], ["N", 0.5, 0.3333, 0.4812], ["N", 0.6667, 0.6667, 0.4812], ["N", 0.8333, 1.0, 0.4812], ["N", 0.6667, 0.1667, 0.4812], ["N", 0.8333, 0.5, 0.4812], ["N", 0.0, 0.8333, 0.4812], ["N", 1.0, 0.3333, 0.4812], ["Ga", 0.1667, 0.6667, 0.4389], ["Ga", 0.3333, 1.0, 0.4389], ["Ga", 0.1667, 0.1667, 0.4389], ["Ga", 0.3333, 0.5, 0.4389], ["Ga", 0.5, 0.8333, 0.4389], ["Ga", 0.5, 0.3333, 0.4389], ["Ga", 0.6667, 0.6667, 0.4389], ["Ga", 0.8333, 1.0, 0.4389], ["Ga", 0.6667, 0.1667, 0.4389], ["Ga", 0.8333, 0.5, 0.4389], ["Ga", 0.0, 0.8333, 0.4389], ["Ga", 1.0, 0.3333, 0.4389], ["N", 0.0, 0.5, 0.425], ["N", 0.1667, 0.8333, 0.425], ["N", 0.0, 0.0, 0.425], ["N", 0.1667, 0.3333, 0.425], ["N", 0.3333, 0.6667, 0.425], ["N", 0.3333, 0.1667, 0.425], ["N", 0.5, 0.5, 0.425], ["N", 0.6667, 0.8333, 0.425], ["N", 0.5, 0.0, 0.425], ["N", 0.6667, 0.3333, 0.425], ["N", 0.8333, 0.6667, 0.425], ["N", 0.8333, 0.1667, 0.425], ["Ga", 0.0, 0.5, 0.3826], ["Ga", 0.1667, 0.8333, 0.3826], ["Ga", 0.0, 0.0, 0.3826], ["Ga", 0.1667, 0.3333, 0.3826], ["Ga", 0.3333, 0.6667, 0.3826], ["Ga", 0.3333, 0.1667, 0.3826], ["Ga", 0.5, 0.5, 0.3826], ["Ga", 0.6667, 0.8333, 0.3826], ["Ga", 0.5, 0.0, 0.3826], ["Ga", 0.6667, 0.3333, 0.3826], ["Ga", 0.8333, 0.6667, 0.3826], ["Ga", 0.8333, 0.1667, 0.3826], ["N", 0.1667, 0.6667, 0.3687], ["N", 0.3333, 1.0, 0.3687], ["N", 0.1667, 0.1667, 0.3687], ["N", 0.3333, 0.5, 0.3687], ["N", 0.5, 0.8333, 0.3687], ["N", 0.5, 0.3333, 0.3687], ["N", 0.6667, 0.6667, 0.3687], ["N", 0.8333, 1.0, 0.3687], ["N", 0.6667, 0.1667, 0.3687], ["N", 0.8333, 0.5, 0.3687], ["N", 0.0, 0.8333, 0.3687], ["N", 1.0, 0.3333, 0.3687], ["H", 0.3333, 1.0, 0.3467], ["H", 0.1667, 0.1667, 0.3467], ["H", 0.3333, 0.5, 0.3467], ["H", 0.5, 0.8333, 0.3467], ["H", 0.6667, 0.6667, 0.3467], ["H", 0.6667, 0.1667, 0.3467], ["H", 0.8333, 0.5, 0.3467], ["H", 0.0, 0.8333, 0.3467], ["H", 1.0, 0.3333, 0.3467], ["Ga", 0.0052, 0.5033, 0.9973], ["Ga", 0.1697, 0.8328, 0.9999], ["Ga", 0.0005, 0.9978, 0.0003], ["Ga", 0.1683, 0.3331, 0.0015], ["Ga", 0.3376, 0.668, 0.0007], ["Ga", 0.3376, 0.1657, 0.0028], ["Ga", 0.5063, 0.5034, 0.0011], ["Ga", 0.6686, 0.8344, 0.9982], ["Ga", 0.5022, 0.997, 0.0037], ["Ga", 0.6676, 0.3286, 0.0006], ["Ga", 0.8357, 0.667, 0.9996], ["Ga", 0.837, 0.1663, 0.9994], ["N", 0.1685, 0.6653, 0.0136], ["N", 0.3341, 0.9978, 0.0153], ["N", 0.1688, 0.1657, 0.014], ["N", 0.3362, 0.4994, 0.0142], ["N", 0.5036, 0.8312, 0.015], ["N", 0.5039, 0.3349, 0.0143], ["N", 0.6709, 0.6701, 0.0143], ["N", 0.8356, 0.0002, 0.0138], ["N", 0.6717, 0.1648, 0.0148], ["N", 0.8364, 0.4979, 0.0123], ["N", 0.0032, 0.8331, 0.0137], ["N", 0.0018, 0.3362, 0.0131], ["Ga", 0.1665, 0.6661, 0.0558], ["Ga", 0.3327, 0.9989, 0.057], ["Ga", 0.1663, 0.1663, 0.0564], ["Ga", 0.334, 0.5003, 0.0563], ["Ga", 0.501, 0.8324, 0.0566], ["Ga", 0.501, 0.3343, 0.0565], ["Ga", 0.6676, 0.6681, 0.056], ["Ga", 0.8329, 0.9997, 0.0558], ["Ga", 0.6681, 0.1668, 0.0566], ["Ga", 0.8344, 0.5001, 0.0554], ["Ga", 0.0003, 0.8334, 0.0559], ["Ga", 0.9997, 0.3342, 0.0557], ["N", 0.0, 0.5, 0.0701], ["N", 0.1667, 0.8333, 0.0701], ["N", 0.0, 0.0, 0.0701], ["N", 0.1667, 0.3333, 0.0701], ["N", 0.3333, 0.6667, 0.0701], ["N", 0.3333, 0.1667, 0.0701], ["N", 0.5, 0.5, 0.0701], ["N", 0.6667, 0.8333, 0.0701], ["N", 0.5, 0.0, 0.0701], ["N", 0.6667, 0.3333, 0.0701], ["N", 0.8333, 0.6667, 0.0701], ["N", 0.8333, 0.1667, 0.0701], ["Ga", 0.0, 0.5, 0.1125], ["Ga", 0.1667, 0.8333, 0.1125], ["Ga", 0.0, 0.0, 0.1125], ["Ga", 0.1667, 0.3333, 0.1125], ["Ga", 0.3333, 0.6667, 0.1125], ["Ga", 0.3333, 0.1667, 0.1125], ["Ga", 0.5, 0.5, 0.1125], ["Ga", 0.6667, 0.8333, 0.1125], ["Ga", 0.5, 0.0, 0.1125], ["Ga", 0.6667, 0.3333, 0.1125], ["Ga", 0.8333, 0.6667, 0.1125], ["Ga", 0.8333, 0.1667, 0.1125], ["N", 0.1667, 0.6667, 0.1263], ["N", 0.3333, 1.0, 0.1263], ["N", 0.1667, 0.1667, 0.1263], ["N", 0.3333, 0.5, 0.1263], ["N", 0.5, 0.8333, 0.1263], ["N", 0.5, 0.3333, 0.1263], ["N", 0.6667, 0.6667, 0.1263], ["N", 0.8333, 1.0, 0.1263], ["N", 0.6667, 0.1667, 0.1263], ["N", 0.8333, 0.5, 0.1263], ["N", 0.0, 0.8333, 0.1263], ["N", 1.0, 0.3333, 0.1263], ["Ga", 0.1667, 0.6667, 0.1687], ["Ga", 0.3333, 1.0, 0.1687], ["Ga", 0.1667, 0.1667, 0.1687], ["Ga", 0.3333, 0.5, 0.1687], ["Ga", 0.5, 0.8333, 0.1687], ["Ga", 0.5, 0.3333, 0.1687], ["Ga", 0.6667, 0.6667, 0.1687], ["Ga", 0.8333, 1.0, 0.1687], ["Ga", 0.6667, 0.1667, 0.1687], ["Ga", 0.8333, 0.5, 0.1687], ["Ga", 0.0, 0.8333, 0.1687], ["Ga", 1.0, 0.3333, 0.1687], ["N", 0.0, 0.5, 0.1826], ["N", 0.1667, 0.8333, 0.1826], ["N", 0.0, 0.0, 0.1826], ["N", 0.1667, 0.3333, 0.1826], ["N", 0.3333, 0.6667, 0.1826], ["N", 0.3333, 0.1667, 0.1826], ["N", 0.5, 0.5, 0.1826], ["N", 0.6667, 0.8333, 0.1826], ["N", 0.5, 0.0, 0.1826], ["N", 0.6667, 0.3333, 0.1826], ["N", 0.8333, 0.6667, 0.1826], ["N", 0.8333, 0.1667, 0.1826], ["Ga", 0.0, 0.5, 0.225], ["Ga", 0.1667, 0.8333, 0.225], ["Ga", 0.0, 0.0, 0.225], ["Ga", 0.1667, 0.3333, 0.225], ["Ga", 0.3333, 0.6667, 0.225], ["Ga", 0.3333, 0.1667, 0.225], ["Ga", 0.5, 0.5, 0.225], ["Ga", 0.6667, 0.8333, 0.225], ["Ga", 0.5, 0.0, 0.225], ["Ga", 0.6667, 0.3333, 0.225], ["Ga", 0.8333, 0.6667, 0.225], ["Ga", 0.8333, 0.1667, 0.225], ["N", 0.1667, 0.6667, 0.2388], ["N", 0.3333, 1.0, 0.2388], ["N", 0.1667, 0.1667, 0.2388], ["N", 0.3333, 0.5, 0.2388], ["N", 0.5, 0.8333, 0.2388], ["N", 0.5, 0.3333, 0.2388], ["N", 0.6667, 0.6667, 0.2388], ["N", 0.8333, 1.0, 0.2388], ["N", 0.6667, 0.1667, 0.2388], ["N", 0.8333, 0.5, 0.2388], ["N", 0.0, 0.8333, 0.2388], ["N", 1.0, 0.3333, 0.2388], ["H", 0.3333, 1.0, 0.2609], ["H", 0.1667, 0.1667, 0.2609], ["H", 0.3333, 0.5, 0.2609], ["H", 0.5, 0.8333, 0.2609], ["H", 0.6667, 0.6667, 0.2609], ["H", 0.6667, 0.1667, 0.2609], ["H", 0.8333, 0.5, 0.2609], ["H", 0.0, 0.8333, 0.2609], ["H", 1.0, 0.3333, 0.2609], ["O", 0.4203, 0.9509, 0.7531], ["O", 0.9877, 0.9915, 0.6504], ["O", 0.6445, 0.5368, 0.9039], ["Hf", 0.8275, 0.7612, 0.8112], ["O", 0.2957, 0.777, 0.7986], ["Ti", 0.2018, 0.3547, 0.7219], ["O", 0.5678, 0.25, 0.9079], ["O", 0.7901, 0.0188, 0.8446], ["Hf", 0.9976, 0.3386, 0.931], ["O", 0.8989, 0.7395, 0.7681], ["O", 0.1864, 0.0098, 0.9118], ["O", 0.8317, 0.2766, 0.9053], ["Hf", 0.6863, 0.6698, 0.9362], ["O", 0.8615, 0.1723, 0.9592], ["Hf", 0.8308, 0.8202, 0.6797], ["O", 0.9742, 0.8502, 0.7138], ["Hf", 0.7507, 0.1489, 0.8201], ["O", 0.0291, 0.1738, 0.9142], ["Ti", 0.5075, 0.3682, 0.8953], ["O", 0.0243, 0.7224, 0.9055], ["Ti", 0.3056, 0.7653, 0.7609], ["O", 0.1592, 0.8583, 0.8513], ["N", 0.6725, 0.8473, 0.9569], ["O", 0.6685, 0.8468, 0.6462], ["O", 0.2917, 0.1634, 0.6486], ["O", 0.3542, 0.6695, 0.9611], ["O", 0.3862, 0.1162, 0.8097], ["Hf", 0.1356, 0.7047, 0.8263], ["O", 0.1753, 0.0373, 0.7585], ["O", 0.3395, 0.1467, 0.9624], ["N", 0.6447, 0.6583, 0.8402], ["O", 0.8049, 0.6915, 0.6456], ["O", 0.5989, 0.5728, 0.7522], ["O", 0.8687, 0.5106, 0.7418], ["Ti", 0.9913, 0.923, 0.7548], ["Hf", 0.6992, 0.8366, 0.8681], ["Hf", 0.0096, 0.1005, 0.8312], ["O", 0.5471, 0.397, 0.6985], ["O", 0.6441, 0.1813, 0.8537], ["O", 0.9703, 0.9603, 0.7981], ["Hf", 0.1318, 0.5095, 0.6737], ["O", 0.0046, 0.0136, 0.9602], ["Ti", 0.5772, 0.1215, 0.7631], ["O", 0.4982, 0.2371, 0.7543], ["O", 0.6736, 0.2595, 0.7984], ["O", 0.007, 0.4972, 0.6441], ["Ti", 0.482, 0.4988, 0.8331], ["Ti", 0.1436, 0.1674, 0.6641], ["O", 0.515, 0.5214, 0.9611], ["Hf", 0.3137, 0.2027, 0.7796], ["O", 0.3443, 0.4674, 0.8624], ["Ti", 0.4391, 0.5743, 0.7654], ["O", 0.1858, 0.2405, 0.8051], ["N", 0.3487, 0.3716, 0.7494], ["Hf", 0.4928, 0.8462, 0.9331], ["Hf", 0.8415, 0.0029, 0.9344], ["O", 0.48, 0.7528, 0.7496], ["N", 0.7128, 0.1233, 0.7404], ["Hf", 0.3259, 0.6364, 0.8788], ["Ti", 0.6576, 0.5011, 0.6677], ["O", 0.0576, 0.281, 0.7525], ["Hf", 0.6678, 0.9095, 0.7612], ["Ti", 0.9704, 0.6673, 0.7151], ["O", 0.6305, 0.2711, 0.9626], ["Ti", 0.4648, 0.6217, 0.6711], ["O", 0.8727, 0.9928, 0.7467], ["Ti", 0.1741, 0.3043, 0.88], ["N", 0.1333, 0.1887, 0.7035], ["O", 0.3278, 0.6492, 0.649], ["O", 0.5062, 0.3847, 0.8032], ["O", 0.5049, 0.3498, 0.8557], ["O", 0.6296, 0.7018, 0.6922], ["O", 0.5271, 0.9984, 0.6492], ["O", 0.821, 0.1524, 0.6446], ["O", 0.8179, 0.8389, 0.9065], ["O", 0.8234, 0.6659, 0.9607], ["O", 0.8184, 0.6146, 0.6929], ["Hf", 0.3398, 0.4939, 0.9378], ["O", 0.1748, 0.3356, 0.9611], ["O", 0.165, 0.8141, 0.9604], ["O", 0.3102, 0.5091, 0.6958], ["O", 0.0506, 0.2861, 0.8547], ["O", 0.2507, 0.5488, 0.7572], ["O", 0.6231, 0.0062, 0.7925], ["O", 0.4865, 0.9825, 0.9641], ["O", 0.2938, 0.7492, 0.912], ["O", 0.7972, 0.9986, 0.6935], ["O", 0.1724, 0.5997, 0.8534], ["O", 0.9396, 0.2233, 0.8049], ["Ti", 0.538, 0.2588, 0.8236], ["O", 0.4965, 0.0164, 0.9132], ["Hf", 0.1344, 0.3915, 0.7886], ["Ti", 0.6868, 0.0086, 0.6623], ["N", 0.3379, 0.3245, 0.914], ["O", 0.0215, 0.3552, 0.7021], ["O", 0.6957, 0.9883, 0.9038], ["O", 0.0248, 0.5099, 0.9555], ["O", 0.1437, 0.3232, 0.6477], ["Ti", 0.4902, 0.1377, 0.9435], ["Hf", 0.1868, 0.1463, 0.9364], ["Hf", 0.0576, 0.8931, 0.8806], ["O", 0.503, 0.7939, 0.8641], ["O", 0.4886, 0.6668, 0.9141], ["O", 0.9043, 0.8731, 0.8504], ["O", 0.0479, 0.5161, 0.7953], ["N", 0.1797, 0.4571, 0.9075], ["N", 0.5061, 0.516, 0.6481], ["Hf", 0.9002, 0.1658, 0.722], ["O", 0.688, 0.7899, 0.7881], ["O", 0.0977, 0.6499, 0.6949], ["Ti", 0.6612, 0.1484, 0.8925], ["O", 0.1319, 0.1142, 0.8652], ["Ti", 0.1235, 0.6943, 0.9319], ["Ti", 0.5288, 0.4025, 0.7364], ["Ti", 0.9608, 0.598, 0.7734], ["O", 0.1165, 0.7223, 0.7522], ["O", 0.3709, 0.5272, 0.8028], ["O", 0.9337, 0.6503, 0.8145], ["O", 0.6751, 0.3803, 0.646]]}, "definitions": "The barrier for holes is the channel's valence edge less the insulator's, and that for electrons is the insulator's conduction edge less the channel's. By our own rule, the glass's valence edge passes over one filled level for every 20 anions, which in oxides usually puts it 0.2 to 0.7 eV under the highest, and with nitrogen can put it further. Its conduction edge passes over up to as many empty levels that are spread over fewer than ten atoms.", "run_times": ["r²SCAN and HSE06 on the channel's crystal (4 atoms): 11 s on 16 vCPUs (Intel Xeon).", "melt, quench and vibrations of the glass with PET-MAD, 6 runs (99 atoms): 1,106 to 1,254 s each on 4 vCPUs (Intel Xeon).", "r²SCAN relaxation of the glass in the DFT code, 6 runs (99 atoms): 275 to 883 s each on 16 vCPUs (AMD EPYC, Intel Xeon).", "levels of the glass in the DFT code, once with HSE06 and twice with dielectric-dependent PBE0, 6 runs (99 atoms): 352 to 771 s each on 16 vCPUs (AMD EPYC).", "melt and quench of the insulator on the channel with PET-MAD, 10 runs (287 atoms): 1,051 to 2,146 s each on 16 vCPUs (AMD EPYC, Intel Xeon).", "r²SCAN relaxation of the stack in the DFT code, 10 runs (377 atoms): 441 to 1,042 s each on 16 vCPUs (AMD EPYC, Intel Xeon)."]}